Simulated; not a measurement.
{"formula": "ErMnO3", "space_group": "Pnma", "property": "infrared spectrum", "method": {"name": "r²SCAN+U (U = 1.7 eV on Mn), from the harmonic vibrations at Γ and the Born charges, with those charges from Berry phases, and with the electronic permittivity in HSE06", "program": "our DFT code", "known_error": "In our tests of r²SCAN on 200 measured infrared and Raman lines of 41 crystals, half of the frequencies were within 1.6% and nine in ten within 7%, soft ones worst, but no intensity was compared with a measurement; none of those tests used our PAW files with 4f in the core or was on a magnet."}, "notes": ["In our tests HSE06's electronic permittivity was 5% below the measured one in MnO, and 7 to 25% below PBEsol+U's in four oxides.", "By symmetry, the optical modes are 7Ag + 5B1g + 7B2g + 5B3g, seen in Raman spectra alone; 9B1u + 7B2u + 9B3u, seen in infrared spectra alone; and 8Au, seen in neither.", "Only a few kinds of bond are examined in naming a mode's motion, so it may also stretch others.", "The lines are at their harmonic, transverse frequencies. Stability away from Γ wasn't calculated. Intensities are areas, averaged over directions and for a mole of the formula as it's written. A relative one has the largest as 100, and is null where symmetry forbids the line. Brackets give the direction of the field that is absorbed. Only the main shares of the kinetic energy are given.", "The remaining notes are on the crystal's structure and ground state.", "A real form can lie above another if it is made at high pressure or temperature. DFT can also misrank two forms, as r²SCAN puts rutile above anatase, and hcp Co above bcc.", "Er is calculated as trivalent, with its 4f electrons held in the core, so their moment and levels are left out. Its PAW file is pslibrary's, regenerated with an added f projector that was set by agreement with VASP.", "In our tests on oxides, the gap in r²SCAN with a U missed measured ones by 0.5 eV on average, and was about as often too wide as too narrow.", "r²SCAN+U can choose the wrong magnetic order, or give one to a crystal that really has none."], "structure": {"cell": {"a": 5.8, "b": 7.338, "c": 5.226}, "sites": [["Er", "4c", 0.0853, 0.25, 0.4809], ["Mn", "4a", 0, 0, 0], ["O", "4c", 0.4568, 0.25, 0.6209], ["O", "8d", 0.1719, 0.5568, 0.699]], "relaxed_in": "r²SCAN+U (U = 1.7 eV on Mn)", "starting_structure": "a calculated one from the Materials Project"}, "values": {"infrared_active_lines": 25, "strongest_line_cm-1": 375, "its_intensity_km_per_mol": 639, "total_intensity_km_per_mol": 4060, "highest_polar_longitudinal_frequency_cm-1": 709, "lines": [{"frequency_cm-1": 80, "symmetry": "Au", "relative_intensity": null, "raman_active": false, "kinetic_energy": "Er 84%"}, {"frequency_cm-1": 97, "symmetry": "B3u (∥ a)", "relative_intensity": 0, "raman_active": false, "kinetic_energy": "Er 79%, Mn 16%"}, {"frequency_cm-1": 111, "symmetry": "Ag", "relative_intensity": null, "raman_active": true, "kinetic_energy": "Er 97%"}, {"frequency_cm-1": 112, "symmetry": "B2g", "relative_intensity": null, "raman_active": true, "kinetic_energy": "Er 97%"}, {"frequency_cm-1": 120, "symmetry": "B1u (∥ c)", "relative_intensity": 0, "raman_active": false, "kinetic_energy": "Er 79%, Mn 17%"}, {"frequency_cm-1": 123, "symmetry": "B3g", "relative_intensity": null, "raman_active": true, "kinetic_energy": "Er 96%"}, {"frequency_cm-1": 138, "symmetry": "Ag", "relative_intensity": null, "raman_active": true, "kinetic_energy": "Er 95%"}, {"frequency_cm-1": 144, "symmetry": "B1g", "relative_intensity": null, "raman_active": true, "kinetic_energy": "Er 91%"}, {"frequency_cm-1": 154, "symmetry": "B2u (∥ b)", "relative_intensity": 26, "raman_active": false, "kinetic_energy": "O 39%, Er 33%, Mn 28%"}, {"frequency_cm-1": 160, "symmetry": "Au", "relative_intensity": null, "raman_active": false, "kinetic_energy": "Mn 50%, O 47%"}, {"frequency_cm-1": 166, "symmetry": "B2g", "relative_intensity": null, "raman_active": true, "kinetic_energy": "Er 99%"}, {"frequency_cm-1": 179, "symmetry": "B1u (∥ c)", "relative_intensity": 31, "raman_active": false, "kinetic_energy": "Er 34%, O 33%, Mn 33%"}, {"frequency_cm-1": 181, "symmetry": "B2u (∥ b)", "relative_intensity": 0, "raman_active": false, "kinetic_energy": "Mn 82%, O 17%"}, {"frequency_cm-1": 203, "symmetry": "Au", "relative_intensity": null, "raman_active": false, "kinetic_energy": "Mn 81%"}, {"frequency_cm-1": 205, "symmetry": "B3u (∥ a)", "relative_intensity": 4, "raman_active": false, "kinetic_energy": "Mn 56%, Er 36%"}, {"frequency_cm-1": 233, "symmetry": "B1u (∥ c)", "relative_intensity": 35, "raman_active": false, "kinetic_energy": "Mn 77%", "motion": "stretches Mn–O"}, {"frequency_cm-1": 257, "symmetry": "B3u (∥ a)", "relative_intensity": 55, "raman_active": false, "kinetic_energy": "O 50%, Mn 47%"}, {"frequency_cm-1": 269, "symmetry": "Au", "relative_intensity": null, "raman_active": false, "kinetic_energy": "Mn 68%, O 31%"}, {"frequency_cm-1": 273, "symmetry": "B1g", "relative_intensity": null, "raman_active": true, "kinetic_energy": "O 95%"}, {"frequency_cm-1": 286, "symmetry": "B3u (∥ a)", "relative_intensity": 0, "raman_active": false, "kinetic_energy": "Mn 46%, O 40%"}, {"frequency_cm-1": 288, "symmetry": "B2u (∥ b)", "relative_intensity": 0, "raman_active": false, "kinetic_energy": "Mn 68%, O 32%", "motion": "stretches Mn–O"}, {"frequency_cm-1": 292, "symmetry": "Ag", "relative_intensity": null, "raman_active": true, "kinetic_energy": "O 95%"}, {"frequency_cm-1": 312, "symmetry": "B1u (∥ c)", "relative_intensity": 5, "raman_active": false, "kinetic_energy": "O 50%, Mn 42%"}, {"frequency_cm-1": 314, "symmetry": "Au", "relative_intensity": null, "raman_active": false, "kinetic_energy": "O 63%, Mn 37%"}, {"frequency_cm-1": 323, "symmetry": "B3g", "relative_intensity": null, "raman_active": true, "kinetic_energy": "O 96%"}, {"frequency_cm-1": 332, "symmetry": "Ag", "relative_intensity": null, "raman_active": true, "kinetic_energy": "O 99%"}, {"frequency_cm-1": 334, "symmetry": "B2g", "relative_intensity": null, "raman_active": true, "kinetic_energy": "O 98%"}, {"frequency_cm-1": 335, "symmetry": "B2u (∥ b)", "relative_intensity": 7, "raman_active": false, "kinetic_energy": "O 53%, Mn 44%"}, {"frequency_cm-1": 337, "symmetry": "B1u (∥ c)", "relative_intensity": 12, "raman_active": false, "kinetic_energy": "O 93%"}, {"frequency_cm-1": 337, "symmetry": "B3u (∥ a)", "relative_intensity": 4, "raman_active": false, "kinetic_energy": "O 84%"}, {"frequency_cm-1": 344, "symmetry": "B2g", "relative_intensity": null, "raman_active": true, "kinetic_energy": "O 99%"}, {"frequency_cm-1": 345, "symmetry": "B1g", "relative_intensity": null, "raman_active": true, "kinetic_energy": "O 98%"}, {"frequency_cm-1": 361, "symmetry": "B3g", "relative_intensity": null, "raman_active": true, "kinetic_energy": "O 99%", "motion": "stretches Mn–O"}, {"frequency_cm-1": 369, "symmetry": "B3u (∥ a)", "relative_intensity": 75, "raman_active": false, "kinetic_energy": "O 53%, Mn 46%"}, {"frequency_cm-1": 375, "symmetry": "B2u (∥ b)", "relative_intensity": 100, "raman_active": false, "kinetic_energy": "O 77%, Mn 22%"}, {"frequency_cm-1": 402, "symmetry": "Au", "relative_intensity": null, "raman_active": false, "kinetic_energy": "O 87%"}, {"frequency_cm-1": 402, "symmetry": "Ag", "relative_intensity": null, "raman_active": true, "kinetic_energy": "O 98%"}, {"frequency_cm-1": 412, "symmetry": "B1u (∥ c)", "relative_intensity": 30, "raman_active": false, "kinetic_energy": "Mn 71%, O 28%", "motion": "stretches Mn–O"}, {"frequency_cm-1": 461, "symmetry": "B3g", "relative_intensity": null, "raman_active": true, "kinetic_energy": "O 100%"}, {"frequency_cm-1": 471, "symmetry": "B1g", "relative_intensity": null, "raman_active": true, "kinetic_energy": "O 100%", "motion": "stretches Mn–O"}, {"frequency_cm-1": 478, "symmetry": "B2g", "relative_intensity": null, "raman_active": true, "kinetic_energy": "O 100%"}, {"frequency_cm-1": 483, "symmetry": "B1u (∥ c)", "relative_intensity": 73, "raman_active": false, "kinetic_energy": "O 87%"}, {"frequency_cm-1": 495, "symmetry": "Ag", "relative_intensity": null, "raman_active": true, "kinetic_energy": "O 100%", "motion": "stretches Mn–O"}, {"frequency_cm-1": 515, "symmetry": "B3u (∥ a)", "relative_intensity": 2, "raman_active": false, "kinetic_energy": "O 96%"}, {"frequency_cm-1": 520, "symmetry": "Ag", "relative_intensity": null, "raman_active": true, "kinetic_energy": "O 100%"}, {"frequency_cm-1": 528, "symmetry": "B3u (∥ a)", "relative_intensity": 25, "raman_active": false, "kinetic_energy": "O 68%, Mn 31%", "motion": "stretches Mn–O"}, {"frequency_cm-1": 541, "symmetry": "B2u (∥ b)", "relative_intensity": 1, "raman_active": false, "kinetic_energy": "O 76%, Mn 24%", "motion": "stretches Mn–O"}, {"frequency_cm-1": 542, "symmetry": "B2g", "relative_intensity": null, "raman_active": true, "kinetic_energy": "O 100%"}, {"frequency_cm-1": 543, "symmetry": "Au", "relative_intensity": null, "raman_active": false, "kinetic_energy": "O 71%, Mn 29%", "motion": "stretches Mn–O"}, {"frequency_cm-1": 544, "symmetry": "B1u (∥ c)", "relative_intensity": 0, "raman_active": false, "kinetic_energy": "O 98%"}, {"frequency_cm-1": 577, "symmetry": "Au", "relative_intensity": null, "raman_active": false, "kinetic_energy": "O 87%", "motion": "stretches Mn–O"}, {"frequency_cm-1": 578, "symmetry": "B1u (∥ c)", "relative_intensity": 57, "raman_active": false, "kinetic_energy": "O 76%, Mn 23%", "motion": "stretches Mn–O"}, {"frequency_cm-1": 582, "symmetry": "B2u (∥ b)", "relative_intensity": 73, "raman_active": false, "kinetic_energy": "O 89%", "motion": "stretches Mn–O"}, {"frequency_cm-1": 583, "symmetry": "B3u (∥ a)", "relative_intensity": 18, "raman_active": false, "kinetic_energy": "O 77%, Mn 22%", "motion": "stretches Mn–O"}, {"frequency_cm-1": 592, "symmetry": "B2g", "relative_intensity": null, "raman_active": true, "kinetic_energy": "O 100%", "motion": "stretches Mn–O"}, {"frequency_cm-1": 597, "symmetry": "B3g", "relative_intensity": null, "raman_active": true, "kinetic_energy": "O 100%", "motion": "stretches Mn–O"}, {"frequency_cm-1": 626, "symmetry": "B1g", "relative_intensity": null, "raman_active": true, "kinetic_energy": "O 98%", "motion": "stretches Mn–O"}]}, "ground_state": {"method": "r²SCAN+U", "program": "our DFT code", "energy_above_hull_meV_per_atom": 21, "magnetic_order_without_4f_moments": "ferromagnetic"}, "notes_on_the_results": {"notes": ["The Born charges, as means over directions and each element's atoms, are 3.79 for Er, 3.30 for Mn and −2.36 for O. A line's dipole needn't follow from the mean Born charges, since their principal values run from −3.05 to −1.80 for O.", "The remaining notes are on the crystal's structure and ground state.", "The crystal lies 21 meV per atom above another structure of this formula, a measured one (COD 2200261) in space group P6_3cm.", "The gap depends on the magnetic order: on the k-points of the final runs in r²SCAN+U, an order with opposed spins at +3.9 meV per Mn has a gap about 0.8 eV wider than the given order's."]}, "run_times": {"this_property": ["Our DFT code, r²SCAN+U finite-difference Γ-point phonons with their ground state (20 atoms, 180 k-points, spin-polarised): 14 min on 16 vCPUs (AMD EPYC).", "Our DFT code, r²SCAN+U single point with Berry-phase polarisation, 18 runs (20 atoms, 245 k-points, spin-polarised): 17 to 70 s each on 16 vCPUs, summing to 15 min.", "Our DFT code, HSE06 single point (20 atoms, 36 k-points, spin-polarised): 3.7 min on 16 vCPUs (AMD EPYC).", "Our DFT code, HSE06 DFPT permittivity and Born charges with their ground state (20 atoms, 36 k-points, 144-point k-mesh for the field's response in a reduced basis, 12-point k-mesh for the exact exchange in that response, spin-polarised): 85 min on 32 vCPUs (AMD EPYC).", "Together these used 54 vCPU-hours."]}}